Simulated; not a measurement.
{"formula": "TiV8", "space_group": "I4/mmm", "property": "magnetic moments under pressure", "method": {"name": "r²SCAN, from cells of slightly less and more volume with the shape and atoms relaxed, at 0 K", "program": "dft", "known_error": "In our tests of r²SCAN on three strongly magnetic metals, the net moment's fall with pressure was within 12% of the measured one in two of them, but three times too small in YFe₂, and in 29 crystals whose d ln m/d ln V was 1 or more, another meta-GGA found no magnetic order in half, and typically differed by a factor of two in the rest."}, "caution": "Some of these results are doubtful; see the notes after them.", "structure": {"cell": {"a": 7.465, "c": 4.484}, "sites": [["Ti", "2a", 0, 0, 0], ["V", "8h", 0.3317, 0.3317, 0], ["V", "8i", 0.3394, 0, 0]], "relaxed_in": "r²SCAN", "starting_structure": "a calculated one from the Alexandria database"}, "values": {"log_moment_slope_with_log_volume": 12.0, "hydrostatic_bulk_modulus_GPa": 134}, "ground_state": {"method": "r²SCAN", "program": "dft", "energy_above_hull_meV_per_atom": 107, "magnetic_order": "antiferromagnetic"}, "notes_on_the_results": {"notes": ["With 2% less and more volume (steps of 0.02 in ln V), and the shape and atoms relaxed, in the same magnetic order, the pressure changes by +3.01 and −2.33 GPa, which is a bulk modulus of 134 GPa. Each 1% of volume changes a by 0.42% and c by 0.16%.", "The integral of the spin density's size, which is 0.54 μB per atom, changes by −21.13% when squeezed and by +26.99% when stretched, so d ln m/d ln V is 12.03.", "Its elastic constants didn't settle whether the structure is mechanically stable, and these results are for it with its symmetry kept.", "The remaining notes are on the crystal's structure and ground state.", "DFT often gives a metal weak moments that the real one lacks, so this one's may not be real.", "In its magnetic order, a distortion strains the crystal by up to 1.5%, which is averaged out in the structure that is given."]}, "run_times": {"this_property": ["r²SCAN relaxation in a fixed cell, 8 runs (9 atoms, 768 k-points, spin-polarised): from 37 s (3 steps) to 1.8 min (4 steps) on 16 vCPUs, summing to 9.9 min."]}}